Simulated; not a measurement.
{"formula": "BaSn4Te5", "space_group": "Immm", "property": "Bader charges", "method": {"name": "r²SCAN+rVV10, with Bader's analysis of the density", "program": "our DFT code", "known_error": "In our tests on over 100 crystals, our DFT code's and VASP's mean charges of an element differed by 0.01 e in the median, and by about 0.3 e at most, in perchlorates, where our DFT code's match a calculation with all the electrons."}, "notes": ["Sites are numbered by element in the order of the structure's list, and are given only where an element's atoms differ by 0.05 e or more.", "A Bader charge is not an oxidation state: in a salt it's usually smaller, and in an alloy it also counts how the atoms share the space.", "Our own script averages the atoms' charges, and gives any maximum of the density on a bond between two like atoms of a non-metal or metalloid to those atoms.", "The values leave out spin–orbit coupling.", "The remaining notes are on the crystal's structure and ground state.", "Without spin–orbit coupling, a narrow gap in r²SCAN+rVV10 of a compound of Sb, Te, Hg or Tl can be too wide as well as too narrow.", "With spin–orbit coupling a gap in r²SCAN+rVV10 is usually too narrow, so it needn't be nearer the real one than the gap without."], "structure": {"cell": {"a": 4.562, "b": 6.501, "c": 23.077}, "sites": [["Ba", "2a", 0, 0, 0], ["Sn", "4i", 0, 0, 0.2038], ["Sn", "4i", 0, 0, 0.3976], ["Te", "2d", 0.5, 0, 0.5], ["Te", "4j", 0.5, 0, 0.1108], ["Te", "4j", 0.5, 0, 0.3025]], "relaxed_in": "r²SCAN+rVV10", "starting_structure": "a calculated one from the Alexandria database"}, "values": {"mean_charges_e": {"Ba": 1.35, "Sn": 0.71, "Te": -0.84}, "charges_of_unlike_sites_e": {"Te1": -0.94, "Te2": -0.91, "Te3": -0.72}, "mean_basin_volumes_Å3": {"Ba": 27.8, "Sn": 26.9, "Te": 41.4}}, "ground_state": {"method": "r²SCAN+rVV10", "program": "our DFT code", "energy_above_hull_meV_per_atom": 51, "magnetic_order": "none"}, "run_times": {"this_property": ["Our DFT code, r²SCAN+rVV10 single point with Bader charges (10 atoms, 120 k-points): 38 s on 4 vCPUs (AMD EPYC)."]}}